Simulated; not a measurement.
{"formula": "MgTi2O5", "space_group": "Cmcm", "property": "band gap under pressure", "method": {"name": "r²SCAN, from cells of slightly less and more volume with the shape and atoms relaxed, at 0 K", "program": "dft", "known_error": "In our tests of r²SCAN on nine mostly stiff crystals without moments, the gap's dE/d ln V was on average 1.0 eV from the measured one and its dE/dP 7 meV per GPa, though a soft crystal's error per GPa can be many times that."}, "notes": ["The remaining notes are on the crystal's structure and ground state.", "A crystal with this formula and space group has been made, but this one began from another, predicted structure, and needn't have the same arrangement of atoms.", "In a wide-gap oxide of Ti, V, Nb, Ta, Mo or W, the gap in r²SCAN is typically 0 to 15% below the measured edge of absorption, by our tests."], "caution": "The crystal's structure or ground state is in some doubt; see the notes after the results.", "structure": {"cell": {"a": 3.702, "b": 9.998, "c": 11.325}, "sites": [["Mg", "4c", 0, 0.1035, 0.25], ["Ti", "8f", 0, 0.2025, 0.5983], ["O", "4c", 0, 0.7002, 0.25], ["O", "8f", 0, 0.0387, 0.6285], ["O", "8f", 0, 0.2383, 0.0773]], "relaxed_in": "r²SCAN", "starting_structure": "a calculated one from the Materials Project"}, "values": {"gap_slope_with_pressure_meV_per_GPa": -23.3, "gap_slope_with_log_volume_eV": 2.27, "least_direct_gap_slope_with_log_volume_eV": 2.3, "hydrostatic_bulk_modulus_GPa": 97.5}, "measured": ["Measured: bulk modulus 165 GPa (karrooite, pseudobrookite type, ordered cations, isothermal, K' fixed at 4, high-pressure X-ray diffraction).", "Measured: bulk modulus 158 GPa (karrooite (pseudobrookite type), disordered cations, K' fixed at 4, high-pressure X-ray diffraction)."], "ground_state": {"method": "r²SCAN", "program": "dft", "energy_above_hull_meV_per_atom": 105, "band_gap_eV": 3.2, "magnetic_order": "none"}, "notes_on_the_results": {"notes": ["With 2% less and more volume (steps of 0.02 in ln V), and the shape and atoms relaxed, the pressure changes by +2.01 and −1.89 GPa, which is a bulk modulus of 97.5 GPa. Each 1% of volume changes a by 0.10%, b by 0.48% and c by 0.42%.", "The r²SCAN gap changes by −48 meV when squeezed and by +43 meV when stretched, so dE/d ln V is 2.27 eV and dE/dP is −23.3 meV per GPa.", "The least direct gap changes by −49 meV when squeezed and by +43 meV when stretched, so its dE/d ln V is 2.30 eV and its dE/dP is −23.6 meV per GPa.", "The remaining notes are on the crystal's structure and ground state.", "The crystal lies 105 meV per atom above another structure of this formula, one from the Materials Project in space group Cmcm too but with its atoms arranged differently."]}, "run_times": {"this_property": ["r²SCAN relaxation in a fixed cell, 6 runs (16 atoms, 192 k-points): from 7 s (1 step) to 18 s (5 steps) on 16 vCPUs (AMD EPYC), summing to 81 s.", "r²SCAN single point with band energies, 3 runs (16 atoms, 48 k-points, bands at 28 k-points): 11 to 12 s each on 4 vCPUs (AMD EPYC), summing to 35 s.", "Together these used 24 vCPU-minutes."]}}